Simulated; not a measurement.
{"formula": "Y2Al3Si", "space_group": "Pmm2", "property": "orbital make-up of the electronic states", "method": {"name": "r²SCAN, with Löwdin's projections of the states", "program": "our DFT code", "known_error": "In our tests on 61 crystals, our DFT code and VASP agreed within 0.05 eV on a centre and 1 point on a share nine times in ten, but another choice of orbitals often changes a share by 10 to 60% of itself, and typically moves a centre by 0.1 eV, or by 0.3 for an early metal's d and 0.7 for a metal's p."}, "notes": ["Our DFT code projects the states on free atoms' orbitals, made orthogonal by Löwdin's method, and our own script averages over energy, so counts and shares are approximate.", "A shell's centre is the mean energy of the middle 80% of its filled states, over all its element's atoms, and its marks are the means around their 10% and 90% points. Its count includes its share of the bonds, so a formally empty shell has one too.", "Energies are from the Fermi level, and states are counted down to −17 eV. A shell may have gaps between its marks, so its centre is a mean and needn't be a level. Weight in a distant band can pull a mark far out, and the centre too.", "Densities of states are of both spins, and are converged to about 5%, except beside narrow peaks and in dips. Those at the Fermi level are averaged over about 0.1 eV, so beside a steep edge they take in its tail.", "The rest of the states lies in shells that aren't named, such as most elements' outer s, or in no orbital, as between the atoms. Most metals' empty p shells aren't projected on, so their neighbours' counts and shares take in part of that weight.", "The d shell of Y is wide enough to take in part of the neighbours' states, so its weight in the filled states and at the Fermi level can be too high."], "values": {"filled_shells": {"Y 4d": {"electrons_per_atom": 2.2, "centre_eV": -2.07, "lower_mark_eV": -6.3, "upper_mark_eV": -0.3}, "Al 3p": {"electrons_per_atom": 2.3, "centre_eV": -2.94, "lower_mark_eV": -7.0, "upper_mark_eV": -0.8}, "Si 3p": {"electrons_per_atom": 3.1, "centre_eV": -3.28, "lower_mark_eV": -6.2, "upper_mark_eV": -1.3}}, "states_at_the_fermi_level_per_eV_per_atom": 0.37, "mean_states_per_eV_per_atom_in_ranges_from_the_fermi_level": {"−1.5 to 0 eV": 0.49, "−0.3 to 0 eV": 0.37, "0 to 0.3 eV": 0.39, "0 to 1.5 eV": 0.37}, "shares_at_the_fermi_level_percent": {"Y 4d": 57, "Al 3p": 31, "Si 3p": 5, "the rest": 6}, "states_at_the_fermi_level_per_eV_per_atom_of_its_element": {"Y 4d": 0.64, "Al 3p": 0.23, "Si 3p": 0.11}}, "structure": {"cell": {"a": 4.002, "b": 4.265, "c": 7.401}, "sites": [["Y", "1a", 0, 0, 0], ["Y", "1b", 0, 0.5, 0.4838], ["Al", "1c", 0.5, 0, 0.3225], ["Al", "1c", 0.5, 0, 0.6599], ["Al", "1d", 0.5, 0.5, 0.8307], ["Si", "1d", 0.5, 0.5, 0.1588]], "relaxed_in": "r²SCAN", "starting_structure": "a calculated one from the Alexandria database"}, "ground_state": {"method": "r²SCAN", "program": "our DFT code", "energy_above_hull_meV_per_atom": 44, "magnetic_order": "none"}, "notes_on_the_results": {"notes": ["Within 1.5 eV of the Fermi level the density of states, per eV and atom and averaged over about 0.1 eV, is highest (0.66) at +1.30 eV. Within 1.5 eV of the Fermi level it is lowest (0.14) at +0.55 eV."]}, "run_times": {"this_property": ["Our DFT code, r²SCAN single point with density of states (6 atoms, 360 k-points, 2,304-point k-mesh for the density of states): 12 s on 16 vCPUs (AMD EPYC)."]}}